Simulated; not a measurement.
{"solid": "Ru2Si", "about": "A crystal that was tested as a rival to conductors in their atomic layer deposition. It may be unstable, or no solid at these temperatures. It was relaxed from a database's structure, with no shaking. No other forms were searched, so this needn't be the lowest or the usual one.", "method": "Plane-wave PAW DFT, with no Hubbard U or spin–orbit coupling. rev-vdW-DF2 made the structures, and the other functionals are single points on those. Each energy had a search for lower electronic states, and is extrapolated to no smearing. optB88-vdW is close kin to rev-vdW-DF2, so their agreement shows little, and RPBE has no dispersion, which leaves layered and molecular crystals strained or unbound. Every functional's thermal terms come from rev-vdW-DF2's harmonic phonons (by phonopy), at a fixed volume, with no electronic, magnetic or configurational entropy. Melting, sublimation and other changes of phase are ignored.", "lab_check": "Against 26 measured enthalpies of formation of silicides and aluminides, the mean absolute error was 0.032 eV an atom (5.9% of the mean size) in rev-vdW-DF2, 0.046 (8.6%) in r²SCAN+rVV10, 0.049 (9.1%) in optB88-vdW and 0.026 (4.8%) in RPBE. In rev-vdW-DF2, 226 differences between them of over 0.1 eV an atom (0.29 on average) were 15% off, and 100% had the right sign. So rev-vdW-DF2 met our pass mark (0.07 eV an atom and 15%, with differences under 50% off and 85% right in sign). Other solids weren't checked.", "formation_in_eV_an_atom": {"from": "solid Ru and solid Si", "static_energy": {"rev-vdW-DF2": -0.353, "r²SCAN+rVV10": -0.405, "optB88-vdW": -0.301, "RPBE": -0.377}, "agreement_on_that": "The methods agree on the sign, and range over 0.10 eV an atom, or 29% of their mean.", "enthalpy_at_298_K": {"rev-vdW-DF2": -0.355, "r²SCAN+rVV10": -0.406, "optB88-vdW": -0.303, "RPBE": -0.378}, "free_energy_at_200_°C": {"rev-vdW-DF2": -0.363, "r²SCAN+rVV10": -0.415, "optB88-vdW": -0.311, "RPBE": -0.387}, "free_energy_at_300_°C": {"rev-vdW-DF2": -0.365, "r²SCAN+rVV10": -0.417, "optB88-vdW": -0.313, "RPBE": -0.388}, "free_energy_at_400_°C": {"rev-vdW-DF2": -0.367, "r²SCAN+rVV10": -0.419, "optB88-vdW": -0.315, "RPBE": -0.39}}, "in_rev-vdW-DF2": {"space_group": "Pnma (62)", "volume_in_Å³_an_atom": 13.14, "shortest_distances_in_Å": {"Ru–Ru": 2.703, "Ru–Si": 2.451, "Si–Si": 3.265}, "structure": {"cell": {"a_Å": 5.287, "b_Å": 4.021, "c_Å": 7.418, "alpha": 90.0, "beta": 90.0, "gamma": 90.0}, "fractional_positions": "Si 0.7993 0.2500 0.4020; Si 0.2007 0.7500 0.5980; Si 0.2993 0.2500 0.0980; Si 0.7007 0.7500 0.9020; Ru 0.0137 0.7500 0.2880; Ru 0.9863 0.2500 0.7120; Ru 0.5137 0.7500 0.2120; Ru 0.4863 0.2500 0.7880; Ru 0.3337 0.2500 0.4346; Ru 0.6663 0.7500 0.5654; Ru 0.8337 0.2500 0.0654; Ru 0.1663 0.7500 0.9346"}, "phonons": {"atoms_in_the_supercell": 48, "highest_in_cm⁻¹_with_no_LO–TO_splitting": 380, "zero_point_energy_in_eV_an_atom": 0.041, "entropy_at_298_K_in_J/K_a_mole_of_formula_units": 80.7}}, "run_times": ["rev-vdW-DF2 relaxation of a crystal (12 atoms): 16 s on 16 vCPUs (AMD EPYC).", "rev-vdW-DF2 single point, with a search for lower electronic states (12 atoms): 30 s on 16 vCPUs (AMD EPYC).", "r²SCAN+rVV10 single point, with a search for lower electronic states (12 atoms): 40 s on 16 vCPUs (AMD EPYC).", "optB88-vdW single point, with a search for lower electronic states (12 atoms): 28 s on 16 vCPUs (AMD EPYC).", "RPBE single point, with a search for lower electronic states (12 atoms): 28 s on 16 vCPUs (AMD EPYC).", "rev-vdW-DF2 forces for phonopy's finite displacements, in the DFT code (48 atoms): 122 s on 16 vCPUs (AMD EPYC)."]}